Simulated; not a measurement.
{"material": "amorphous SiO₂/largely crystalline HfO₂ with an oxide layer of 75% P and 25% Ge", "family": "dipole layers between amorphous silica and largely crystalline hafnia", "design": {"dopant": "P", "codopant": "Ge", "share": 25}, "added_cations_1e14_per_cm2": {"Ge": 1.81, "P": 5.44}, "method": "Learned potentials made this structure. NEP89 quenched the two films, and PET-MAD relaxed them, and then, with every mass set to 25 u, melted the middle of the stack at 5000 K, held it at 3200 K for 4.5 ps, cooled it to 1400 K in 9 ps and then to 100 K, and relaxed it. r²SCAN at 500 eV (PAW, Γ point, dipole correction) then relaxed it for up to 12 steps, towards 0.12 eV/Å. Atoms tagged 0 stayed where the potentials put them, and those tagged 2 moved as one body. The undoped stacks' and crystalline oxides' values were calculated beforehand in the DFT code, with the same PAW files. A threshold shift is the vacuum step of a blank, which is the same stack with a layer of HfO₂, less this stack's. In trials with P alone, no chain of bonds joined the silica to the hafnia in 3 of 16 cells. The shift of such a cell is that of two separate faces with the oxide between them, and not of a bonded gate stack.", "check_against_measurements": "This method missed its check: for six elements, differences between mean shifts were 0.32 V off, where 0.25 was allowed and predicting no change gives 0.44. That supports a large change's direction, and not its size. The other quantities are unchecked. No measured shift was compared for Ge. No measured shift was compared for P.", "limits": "There is no silicon channel, gate metal or fixed charge, and the layer was put at the interface by hand. The potentials have no explicit long-range electrostatics. PET-MAD's energies favour large dipoles more than r²SCAN's do, so it probably exaggerates differences between layers. The slab's free faces can set its gap. The melt's height is fixed by an assumed volume for each oxide, which the added thickness mostly repeats.", "note": "This is one small glass. Its step scatters from glass to glass by 0.6 to 1.2 V, depending on the layer, so only the mean of many is a prediction. A state's shares are as the DFT code divides it among the atoms, and another division would give other shares.", "zero_of_the_shifts": "The blank only adds HfO₂ to HfO₂, which should shift nothing, yet its vacuum step lies 0.26 ± 0.05 V from that of the stack with no layer, for an unknown cause. So the zero of these shifts is unsure by about that much, and those from the blank were mostly more negative than the measured ones. This layer's mean shift is negative from the blank and positive from the stack with no layer, so the calculation doesn't show which way it moves a threshold.", "threshold_shift_of_all_cells_V": {"mean": -0.185, "standard_error": 0.107, "cells": 119, "mean_from_the_stack_with_no_layer": 0.08}, "r2SCAN": {"vacuum_step_hafnia_less_silica_eV": -1.219, "slab_gap_eV": 3.518, "highest_filled_state_shares": {"O": 0.94, "Si": 0.0, "Hf": 0.06, "P": 0.0, "Ge": 0.0}, "lowest_empty_state_shares": {"O": 0.43, "Si": 0.0, "Hf": 0.57, "P": 0.0, "Ge": 0.0}, "threshold_shift_V": -0.725, "largest_force_left_eV_per_angstrom": 0.104, "dopants": {"Ge": {"effective_coordination_number": 3.98, "oxygen_bond_angstrom": 1.737, "share_of_its_oxygens_on_Si": 0.14, "share_of_its_oxygens_on_Hf": 0.57}, "P": {"effective_coordination_number": 3.93, "oxygen_bond_angstrom": 1.535, "share_of_its_oxygens_on_Si": 0.21, "share_of_its_oxygens_on_Hf": 0.71}}, "Si_O_Si_bridges": 45, "oxygens_on_one_Si": 6, "O_O_bonds": 0}, "structure_from_the_learned_potentials": {"cell_angstrom": [10.5, 10.5, 30.0], "elements": "O O O O O Si Si O Si Si Si Si O O O O O O Si O O O Si O Si Si O Si Si O O O O O O Si O O O O Si O O O O Si Si Si O O O Si Si Si O O O O O O O Si O O O Si O O Si Si O O Hf Hf O Hf Hf O Hf O O O O O Hf O O O O Hf O O Hf Hf Hf Hf Hf O Hf O O Hf Hf O O O O O O O O Hf O O Hf O Hf O O O O O Hf O O Hf O O O O O Hf O O O O Hf O Hf O O O Hf O P O Ge O O P O O P O P O Ge P O O O O O O O O O O P O O", "tags": "111000101010110100111100010011000101110011101011010100111101110001110000212121122211121111122121111122212111222222222221211111122122211121121222111111111111111111111111111", "positions_angstrom": [[7.423, 0.761, 9.718], [1.247, 7.868, 9.632], [10.029, 8.987, 12.829], [3.056, 2.138, 5.273], [9.836, 2.84, 7.565], [6.588, 8.017, 8.522], [9.26, 8.347, 11.528], [6.633, 6.939, 7.318], [2.784, 8.223, 9.321], [5.746, 5.693, 6.83], [6.808, 3.986, 12.42], [9.728, 3.36, 6.011], [9.277, 9.57, 10.452], [3.702, 1.802, 13.036], [7.892, 8.933, 8.368], [2.696, 0.647, 11.005], [4.562, 0.267, 6.44], [6.863, 2.815, 7.505], [6.605, 6.978, 11.508], [0.404, 0.877, 12.289], [7.207, 2.687, 11.552], [6.378, 7.308, 9.94], [1.737, 2.535, 6.106], [1.404, 1.349, 7.182], [3.181, 6.99, 6.686], [0.582, 6.426, 9.976], [0.522, 5.616, 8.515], [4.098, 9.515, 7.307], [10.189, 0.005, 13.44], [3.872, 9.613, 12.832], [2.936, 9.624, 8.458], [5.341, 8.984, 8.196], [10.031, 4.957, 6.136], [0.532, 0.06, 14.817], [1.696, 6.51, 6.284], [1.293, 1.459, 11.089], [3.495, 8.118, 10.765], [3.55, 6.035, 15.549], [3.284, 7.019, 8.32], [5.412, 4.876, 8.191], [3.939, 0.543, 12.062], [0.54, 1.471, 9.674], [6.942, 5.395, 11.63], [1.871, 3.975, 6.875], [5.316, 3.982, 13.034], [6.883, 3.196, 5.911], [1.43, 4.342, 12.249], [3.989, 3.27, 13.616], [3.531, 8.483, 6.184], [2.715, 4.255, 13.255], [0.426, 2.668, 5.15], [3.873, 8.067, 12.342], [5.512, 3.273, 8.306], [0.095, 1.511, 8.138], [9.754, 6.958, 10.778], [7.772, 7.964, 12.021], [1.35, 5.55, 11.152], [1.516, 3.022, 11.37], [6.562, 4.777, 5.781], [5.383, 0.629, 11.341], [9.518, 10.341, 17.186], [8.517, 10.188, 9.164], [9.449, 0.382, 8.04], [4.343, 6.039, 6.105], [8.344, 2.953, 5.303], [6.41, 1.637, 10.612], [5.479, 2.671, 9.77], [5.306, 7.331, 12.406], [0.892, 5.282, 6.976], [4.426, 1.811, 6.064], [4.299, 2.592, 7.487], [5.72, 2.302, 5.216], [7.432, 1.804, 24.419], [1.859, 3.187, 18.177], [2.179, 0.661, 24.839], [0.908, 1.571, 21.016], [3.931, 1.811, 24.419], [7.738, 7.562, 19.876], [7.193, 2.599, 20.748], [2.176, 5.914, 24.847], [0.429, 3.064, 22.84], [9.179, 8.354, 24.788], [5.908, 4.346, 21.114], [2.77, 7.086, 18.135], [4.044, 0.288, 20.558], [5.684, 0.66, 24.842], [2.84, 8.416, 15.42], [8.465, 7.894, 16.111], [2.687, 2.13, 20.0], [7.519, 3.679, 16.959], [10.363, 0.593, 19.605], [0.427, 5.59, 23.032], [3.927, 7.064, 24.417], [3.654, 9.453, 16.944], [9.18, 9.722, 23.31], [9.703, 6.438, 16.186], [7.584, 5.693, 19.59], [8.591, 5.477, 17.791], [0.414, 5.029, 20.762], [7.416, 3.526, 18.999], [9.177, 5.912, 24.85], [0.428, 1.807, 24.42], [5.68, 9.725, 23.314], [5.538, 9.559, 21.06], [5.679, 5.916, 24.846], [2.302, 4.544, 21.267], [5.679, 6.315, 19.163], [0.502, 3.32, 19.768], [7.432, 0.339, 23.022], [5.678, 3.103, 24.794], [9.18, 3.099, 24.802], [2.178, 9.728, 23.31], [2.176, 8.355, 24.783], [0.428, 8.316, 22.83], [7.43, 7.061, 24.419], [0.428, 0.342, 23.024], [9.179, 4.471, 23.327], [7.438, 3.062, 22.841], [5.675, 8.357, 24.789], [5.027, 7.925, 17.304], [3.93, 8.316, 22.83], [1.857, 10.153, 17.328], [4.586, 5.973, 17.412], [3.662, 4.43, 18.728], [9.193, 1.749, 21.323], [6.014, 8.44, 19.293], [1.181, 5.132, 17.737], [7.434, 8.311, 22.832], [3.928, 5.589, 23.034], [4.221, 9.839, 18.874], [3.932, 0.342, 23.026], [5.679, 4.477, 23.324], [2.181, 3.102, 24.794], [7.026, 9.506, 18.051], [5.263, 1.946, 20.561], [8.951, 4.792, 21.076], [0.427, 7.063, 24.416], [6.427, 1.687, 14.027], [4.054, 3.705, 20.536], [9.178, 0.656, 24.84], [0.87, 6.617, 19.738], [7.431, 5.588, 23.033], [2.176, 4.475, 23.323], [3.931, 3.064, 22.837], [7.6, 1.138, 14.729], [3.418, 2.182, 17.4], [0.523, 0.434, 16.56], [9.062, 9.698, 21.175], [0.352, 7.47, 17.508], [2.568, 7.015, 14.881], [5.866, 2.352, 16.943], [0.696, 2.136, 16.999], [4.518, 2.009, 16.363], [8.041, 4.024, 13.519], [9.303, 4.752, 14.014], [9.39, 4.391, 15.53], [8.098, 9.463, 16.731], [9.017, 0.461, 20.381], [4.116, 3.034, 15.235], [1.126, 6.572, 15.067], [4.434, 0.535, 15.931], [8.744, 0.739, 13.696], [7.253, 10.27, 15.407], [6.12, 4.976, 16.617], [2.154, 10.466, 21.238], [2.872, 7.174, 13.315], [7.701, 0.837, 19.718], [9.19, 6.252, 14.05], [1.348, 6.607, 18.259], [8.215, 2.083, 15.786], [0.028, 4.266, 13.18]]}, "structure_after_r2SCAN": {"cell_angstrom": [10.5, 10.5, 30.0], "elements": "O O O O O Si Si O Si Si Si Si O O O O O O Si O O O Si O Si Si O Si Si O O O O O O Si O O O O Si O O O O Si Si Si O O O Si Si Si O O O O O O O Si O O O Si O O Si Si O O Hf Hf O Hf Hf O Hf O O O O O Hf O O O O Hf O O Hf Hf Hf Hf Hf O Hf O O Hf Hf O O O O O O O O Hf O O Hf O Hf O O O O O Hf O O Hf O O O O O Hf O O O O Hf O Hf O O O Hf O P O Ge O O P O O P O P O Ge P O O O O O O O O O O P O O", "tags": "111000101010110100111100010011000101110011101011010100111101110001110000212121122211121111122121111122212111222222222221211111122122211121121222111111111111111111111111111", "positions_angstrom": [[7.495, 0.795, 9.686], [1.266, 7.9, 9.626], [10.199, 9.017, 12.749], [3.056, 2.138, 5.273], [9.836, 2.84, 7.565], [6.588, 8.017, 8.522], [9.36, 8.37, 11.503], [6.633, 6.939, 7.318], [2.8, 8.231, 9.301], [5.746, 5.693, 6.83], [6.975, 4.054, 12.361], [9.728, 3.36, 6.011], [9.349, 9.578, 10.415], [3.822, 1.862, 12.976], [7.892, 8.933, 8.368], [3.004, 0.804, 10.781], [4.562, 0.267, 6.44], [6.863, 2.815, 7.505], [6.705, 7.052, 11.509], [0.824, 0.796, 12.152], [7.402, 2.841, 11.386], [6.414, 7.336, 9.948], [1.737, 2.535, 6.106], [1.404, 1.349, 7.182], [3.181, 6.99, 6.686], [0.624, 6.446, 9.949], [0.522, 5.616, 8.515], [4.098, 9.515, 7.307], [10.453, 0.053, 13.264], [3.937, 9.694, 12.716], [2.936, 9.624, 8.458], [5.341, 8.984, 8.196], [10.031, 4.957, 6.136], [0.744, 0.124, 14.659], [1.696, 6.51, 6.284], [1.553, 1.516, 10.937], [3.593, 8.144, 10.687], [3.856, 6.092, 15.3], [3.284, 7.019, 8.32], [5.412, 4.876, 8.191], [4.105, 0.629, 11.978], [0.614, 1.5, 9.643], [7.074, 5.488, 11.612], [1.871, 3.975, 6.875], [5.458, 4.026, 12.917], [6.883, 3.196, 5.911], [1.603, 4.383, 12.135], [4.136, 3.337, 13.525], [3.531, 8.483, 6.184], [2.86, 4.314, 13.173], [0.426, 2.668, 5.15], [3.981, 8.145, 12.245], [5.512, 3.273, 8.306], [0.095, 1.511, 8.138], [9.804, 6.956, 10.766], [7.866, 8.045, 12.012], [1.482, 5.604, 11.072], [1.725, 3.08, 11.239], [6.562, 4.777, 5.781], [5.613, 0.699, 11.417], [9.853, 10.639, 17.008], [8.54, 10.176, 9.156], [9.449, 0.382, 8.04], [4.343, 6.039, 6.105], [8.344, 2.953, 5.303], [6.546, 1.717, 10.589], [5.505, 2.664, 9.771], [5.412, 7.432, 12.397], [0.892, 5.282, 6.976], [4.426, 1.811, 6.064], [4.299, 2.592, 7.487], [5.72, 2.302, 5.216], [8.021, 2.04, 23.983], [2.39, 3.343, 17.899], [2.768, 0.897, 24.402], [1.452, 1.776, 20.685], [4.52, 2.047, 23.982], [8.121, 7.746, 19.582], [7.771, 2.742, 20.354], [2.765, 6.15, 24.41], [1.018, 3.3, 22.404], [9.768, 8.59, 24.351], [6.516, 4.588, 20.696], [3.189, 7.385, 17.799], [4.58, 0.535, 20.158], [6.273, 0.896, 24.405], [3.094, 8.464, 15.206], [8.878, 8.18, 15.839], [3.253, 2.389, 19.738], [7.922, 3.838, 16.63], [10.977, 0.778, 19.229], [1.016, 5.826, 22.595], [4.516, 7.3, 23.98], [3.992, 9.532, 16.679], [9.769, 9.958, 22.873], [10.008, 6.664, 16.007], [7.992, 5.874, 19.363], [8.965, 5.732, 17.543], [1.001, 5.278, 20.201], [7.912, 3.708, 18.638], [9.766, 6.148, 24.413], [1.017, 2.043, 23.983], [6.269, 9.961, 22.877], [6.093, 9.831, 20.659], [6.268, 6.152, 24.409], [2.871, 4.821, 20.806], [6.068, 6.476, 18.83], [1.038, 3.412, 19.422], [8.02, 0.575, 22.585], [6.267, 3.339, 24.357], [9.769, 3.335, 24.365], [2.767, 9.964, 22.874], [2.765, 8.591, 24.346], [1.017, 8.552, 22.393], [8.019, 7.297, 23.982], [1.017, 0.578, 22.587], [9.768, 4.707, 22.89], [8.027, 3.298, 22.404], [6.264, 8.593, 24.352], [5.464, 8.078, 16.905], [4.519, 8.552, 22.394], [2.218, 10.295, 17.048], [5.058, 6.139, 17.043], [4.158, 4.568, 18.271], [9.754, 1.897, 20.951], [6.409, 8.596, 18.958], [1.567, 5.412, 18.003], [8.023, 8.547, 22.395], [4.517, 5.825, 22.597], [4.622, 9.923, 18.57], [4.521, 0.578, 22.589], [6.268, 4.713, 22.887], [2.77, 3.338, 24.357], [7.37, 9.728, 17.75], [5.831, 2.182, 20.157], [9.567, 5.013, 20.651], [1.016, 7.299, 23.979], [6.773, 1.909, 13.789], [4.627, 3.953, 20.136], [9.767, 0.892, 24.403], [1.419, 7.17, 19.636], [8.02, 5.824, 22.596], [2.765, 4.711, 22.886], [4.52, 3.3, 22.4], [7.965, 1.324, 14.431], [3.923, 2.115, 17.344], [0.889, 0.629, 16.35], [9.622, 9.87, 20.73], [0.711, 7.675, 17.306], [2.814, 7.054, 14.711], [6.272, 2.499, 16.621], [1.231, 2.342, 16.652], [4.9, 2.059, 16.176], [8.224, 4.177, 13.447], [9.527, 4.891, 13.852], [9.676, 4.574, 15.371], [8.481, 9.734, 16.468], [9.611, 0.64, 19.953], [4.302, 3.113, 15.149], [1.413, 6.545, 14.994], [4.828, 0.615, 15.665], [9.061, 0.927, 13.354], [7.629, 10.461, 15.106], [6.566, 5.16, 16.225], [2.723, 10.672, 20.835], [2.961, 7.209, 13.14], [8.326, 1.057, 19.258], [9.473, 6.388, 13.833], [1.773, 7.001, 18.148], [8.639, 2.236, 15.474], [0.192, 4.29, 13.023]]}, "run_times": ["melt and quench of 2 cells with the learned potential PET-MAD, 64 runs (171 atoms): 2,592 to 8,457 s each on 4 vCPUs (AMD EPYC, Intel Xeon).", "r²SCAN relaxation, 127 runs (171 atoms): 116 to 1,870 s each on 16 vCPUs (AMD EPYC, Intel Xeon).", "HSE06 single point, 4 runs (171 atoms): 499 to 594 s each on 16 vCPUs (AMD EPYC)."]}